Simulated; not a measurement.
{"capacitor": "A film of wurtzite Al₀.₈₆B₀.₁₄N (0001), 8 cation planes thick, at the polar bulk's lattice, between W(111) electrodes", "model": "It's a periodic stack at 0 K, which starts as one domain with abrupt, coherent interfaces, though the search may move their outermost anions. One slab of the electrode joins the film's top to the next image's bottom, which shorts the capacitor. The cell's area is 55.8 Å², each plane has 7 of the film's cations, and the electrodes are strained onto it. The alloy is one ordered arrangement, with the same composition in every layer, and its rarer cations in zigzag chains of neighbours across the film, so its gap can differ from a random alloy's. Unless a change is named, the film starts stoichiometric, in whole bilayers. Polarisation is counted from the flat, layered form's, so it points to the metal-polar face.", "method": "Plane-wave PAW DFT in VASP 6.6.1 at 520 eV, with 4 irreducible k-points, Gaussian smearing of 0.15 eV and no spin. For each face the learned potential PET-MAD proposed structures, from a basin-hopping search of the registry and the outermost atoms' places, at one orientation of the electrode. Where it found several low ones, they were ranked by three DFT steps each, in a film of 6 cation planes whose middle was held as in the bulk. The whole stack's atoms and its third cell vector were then relaxed in r²SCAN+rVV10, with PET-MAD proposing the steps. Every other method is a single point on that structure. A barrier is the distance from the Fermi level to the film's band edge, extrapolated to its outermost cations along the straight line of the electrostatic potential at its middle's atoms, whose slope is the field. In a polar (001) fluorite that line is fitted with a tail from each face, which falls to 31% a plane, so its field is the one that the middle would have without the faces' distortions. r²SCAN+rVV10's edges are those of a crystal that repeats the film's middle, on a Γ-centred mesh and without spin–orbit coupling. Each other method's edges are those, moved by its difference from r²SCAN+rVV10 in the bulk. r²SCAN+rVV10, PBEsol, LDA and RPBE, whose gaps are too small, are each self-consistent in the whole stack, as is TASK, whose gap is wider. The values with HSE06's edges keep r²SCAN+rVV10's potential and Fermi level in the stack. The polarisation is the Berry phase of the crystal that repeats the middle, and the displacement field adds the electrons' response to the film's field, by PBEsol's optical permittivity. A layer's offset is null where it lacks a fifth or more of the bulk's anions. A contact is a pair within 1.2 times the sum of its covalent radii, and isn't a bond where anions lie between two metals.", "known_errors": "These ideal interfaces miss our marks against measured ones, which are rough, oxidised and full of defects. Our 52 barriers with HSE06's edges are a mean of 0.6 eV (28%) off, counting three that we couldn't calculate as wholly wrong, and their changes between electrodes 0.47 eV (94%), with 71% of signs right. In GaN the Fermi level always came out too near the valence band, by up to 1.2 eV. In our own tests, HSE06 in the whole stack differed from its edges alone by a mean of 0.15 eV, and by up to 0.7 (25%). An electrode twice as thick moved two stacks' barriers by up to 0.07 eV (3%), and Quantum ESPRESSO matched VASP's PBEsol barriers to a mean of 0.01 eV (under 1%). The barriers' changes on switching also miss our mark. Eight are a mean of 0.7 eV (130%) from measured ones, which is worse than guessing no change. SrRuO₃'s screening length on BaTiO₃ is 2.1 and 3.4 times two measured ones. An electrode twice as thick moved two stacks' changes by 0.05 eV (14 and 10%). Faces of nearly the same energy can have very different barriers, and the search can miss a lower one. Between HfO₂, Hf₀.₅Zr₀.₅O₂ and ZrO₂ on one electrode, beyond the usual shift between those films, 30% of the barriers differed by over 0.25 eV (14% of their mean), and the worst by 2.5 eV, which can reverse the change on switching. So such a difference may come from the face that was found, and not from the film or electrode.", "numerical_checks": "The relaxation took 6 DFT points, and left a largest force of 0.024 eV/Å. A single point with spin ended with no moment over 0.05 µB. A finer k-mesh moves PBEsol's barriers by up to 0.005 eV (0.1% of its gap), and the voltage across the film from -0.620 to -0.618 V (by 0%).", "the_film's_bulk": {"lattice": "stress-free", "atoms_in_its_cell": 28, "that_cell's_r²SCAN+rVV10_edges_A": [8.015, 8.035, 4.827], "angles_deg": [90.0, 90.0, 120.0], "gaps_eV": {"r²SCAN+rVV10": 5.15, "PBEsol": 4.47, "LDA": 4.57, "RPBE": 4.58, "TASK": 6.17, "HSE06": 5.92}, "the_polar_phase's_r²SCAN+rVV10_polarisation_across_the_film_uC_per_cm2": 138.1, "its_PBEsol_optical_permittivity": 4.79}, "the_electrodes": {"crystal": "bcc W", "face": "W(111)", "r²SCAN+rVV10_bulk_a_b_c_A": [3.153, 3.153, 3.153], "principal_strains_to_fit_the_film_percent": [4.0, 3.7], "atomic_planes": 9, "atoms_in_its_first_plane": {"W": 3}}, "on_switching": {"about": "The downward state is the upward one inverted. Each polarity has its own lowest interfaces, so these include any change in their bonding or registry, which a real electrode may not follow. The effective screening length is ε₀ times the barrier's change over the displacement field's, and is negative where that bonding outweighs the imperfect screening.", "either_electrode": {"electron_barrier_with_the_polarisation_pointing_away_less_towards_it_eV": {"r²SCAN+rVV10": 0.74, "PBEsol": 0.62, "LDA": 0.64, "RPBE": 0.63, "TASK": 0.83, "the_methods_agree_in_sign": "yes", "PBEsol_on_a_finer_k-mesh": 0.62}, "r²SCAN+rVV10_effective_screening_length_A": 0.024}}, "polarised_upwards": {"outcome": "It stays polar, with 99% of the bulk's polarisation across its middle.", "between_the_outermost_cation_planes_A": 17.13, "barriers_at_the_bottom_and_top_eV": {"HSE06's edges on r²SCAN+rVV10's line-up": {"for_electrons": [3.14, 2.4], "for_holes": [2.69, 3.43]}, "r²SCAN+rVV10": {"for_electrons": [3.02, 2.28], "for_holes": [2.04, 2.78]}, "PBEsol": {"for_electrons": [2.54, 1.92], "for_holes": [1.83, 2.45]}, "LDA": {"for_electrons": [2.63, 2.0], "for_holes": [1.85, 2.48]}, "RPBE": {"for_electrons": [2.61, 1.98], "for_holes": [1.87, 2.5]}, "TASK": {"for_electrons": [3.81, 2.98], "for_holes": [2.27, 3.1]}, "PBEsol_on_a_finer_k-mesh": {"for_electrons": [2.54, 1.92], "for_holes": [1.84, 2.46]}}, "upward_field_in_the_film_MV_per_cm": {"r²SCAN+rVV10": -4.3, "PBEsol": -3.6, "LDA": -3.7, "RPBE": -3.7, "TASK": -4.8}, "r²SCAN+rVV10_in_the_middle": {"upward_polarisation_of_its_structure_at_no_field_uC_per_cm2": 136.6, "upward_displacement_field_uC_per_cm2": 134.7, "strain_across_the_film_percent": 0.0}, "r²SCAN+rVV10_cation_planes_from_the_bottom": {"height_A": [0.0, 2.41, 4.82, 7.23, 9.65, 12.06, 14.49, 17.13], "cations'_offset_above_their_layer's_anions_A": [0.52, 0.55, 0.55, 0.55, 0.55, 0.55, 0.55, 0.6], "that_offset_in_the_bulk_A": [0.56, 0.56, 0.56, 0.56, 0.56, 0.56, 0.56, 0.56], "states_at_the_Fermi_level_per_eV_and_cation": [0.0073, 0.00066, 7.7e-05, 1.2e-05, 6.2e-05, 0.00038, 0.0041, 0.033], "cations'_mean_Bader_charge_e": [2.36, 2.37, 2.36, 2.36, 2.36, 2.36, 2.36, 2.11]}, "r²SCAN+rVV10_interfaces": {"bottom": {"outermost_cations_to_the_electrode's_first_plane_A": 2.24, "that_plane's_buckling_A": 0.21, "outermost_non-metals'_heights_beyond_those_cations_A": {"N": [0.33, 0.34, 0.4, 0.46, 0.71, 0.71, 0.72]}, "contacts_from_the_film_to_the_electrode": [{"pair": "N–W", "per_nm2": 17.9, "shortest_and_mean_A": [1.94, 2.3]}, {"pair": "B–W", "per_nm2": 1.8, "shortest_and_mean_A": [2.43, 2.43]}, {"pair": "Al–W", "per_nm2": 16.1, "shortest_and_mean_A": [2.85, 2.98]}], "Bader_charge_of_the_electrode's_nearer_half_e_per_nm2": 3.96, "outermost_non-metals'_mean_Bader_charges_e": {"N": -2.15}, "search": "Of 192 structures relaxed on PET-MAD, no other was distinct and low enough to try in DFT."}, "top": {"outermost_cations_to_the_electrode's_first_plane_A": 2.03, "that_plane's_buckling_A": 0.23, "outermost_non-metals'_heights_beyond_those_cations_A": {"N": [-0.81, -0.74, -0.73, -0.73, -0.69, -0.42, -0.06]}, "contacts_from_the_film_to_the_electrode": [{"pair": "N–W", "per_nm2": 3.6, "shortest_and_mean_A": [2.18, 2.3]}, {"pair": "B–W", "per_nm2": 1.8, "shortest_and_mean_A": [2.55, 2.55]}, {"pair": "Al–W", "per_nm2": 25.1, "shortest_and_mean_A": [2.59, 2.89]}], "the_film_is_reconstructed_here": "Its outermost cations lie up to 1.7 Å from the bulk's sites.", "Bader_charge_of_the_electrode's_nearer_half_e_per_nm2": -3.8, "outermost_non-metals'_mean_Bader_charges_e": {"N": -2.34}, "search": "PET-MAD relaxed 192 structures, and DFT tried 4. In J/m² over the chosen one they had 0.02, 0.00, 0.21, 0.13 in r²SCAN+rVV10, roughly, and -0.00, 0.00, 0.14, 0.22 on PET-MAD."}}, "r²SCAN+rVV10_structure": {"formula": "N56B8Al48W27", "cell_A": [[8.015, 0.0, 0.0], [-4.021, 6.956, 0.0], [-1.803, -0.986, 28.044]], "only_these_atoms_are_printed": "those from 0.7 Å inside the outermost cations' planes to 3.7 Å outside", "atoms_x_y_z_A": "W 1.23 6.92 -2.96; W -2.65 4.62 -2.96; W 1.27 2.37 -2.94; W 3.96 2.32 -2.34; W -0.06 4.65 -2.24; W 7.95 0.01 -2.13; N 1.10 3.36 -0.72; N -1.72 4.32 -0.71; N 0.48 6.26 -0.71; N 1.38 0.31 -0.46; N 3.95 2.31 -0.40; N 7.04 1.09 -0.34; N 3.52 5.61 -0.33; Al -0.62 2.89 -0.08; Al 1.78 5.04 -0.08; Al -1.32 6.06 -0.05; Al 5.22 0.90 -0.04; Al 4.56 4.10 -0.04; Al 2.11 1.93 0.00; B 0.04 0.03 0.29; N 1.66 5.05 16.43; B -2.94 5.58 16.58; N 5.09 1.00 16.71; Al -0.12 4.66 17.05; N -3.83 6.66 17.07; Al 2.76 3.62 17.14; Al 3.19 0.54 17.16; Al 5.68 2.85 17.23; Al 0.51 1.69 17.26; Al 2.25 6.49 17.49; W -3.25 6.03 19.07; W 4.86 1.25 19.10; W 0.86 3.61 19.30; W -0.51 5.96 19.72; W 3.54 3.62 19.77; W -0.52 1.34 19.84; W -1.84 3.69 20.52; W 2.17 1.29 20.58; W 2.19 5.92 20.58"}}, "run_times": ["r²SCAN+rVV10 relaxation of the film's bulk crystal in VASP (28 atoms): 6,604 s on 32 vCPUs (AMD EPYC).", "r²SCAN+rVV10, PBEsol, LDA, RPBE, TASK band edges of the film's bulk crystal in VASP (28 atoms): 261 s on 32 vCPUs (Intel Xeon).", "HSE06 band edges of the film's bulk crystal in VASP (28 atoms): 4,354 s on 32 vCPUs (AMD EPYC).", "r²SCAN+rVV10 Berry phases and PBEsol optical permittivity of the film's bulk crystal in VASP (28 atoms): 1,156 s on 32 vCPUs (AMD EPYC).", "r²SCAN+rVV10 relaxation of an electrode's bulk crystal in VASP (2 atoms): 181 s on 16 vCPUs (AMD EPYC).", "search for an interface's structure with the learned potential PET-MAD, 2 runs (83 atoms): 384 to 427 s each on 32 vCPUs (AMD EPYC).", "first relaxation of a capacitor with the learned potential PET-MAD, 5 runs (111 to 139 atoms): 16 to 24 s each on 8 vCPUs (AMD EPYC, Intel Xeon).", "r²SCAN+rVV10 relaxation of a capacitor in VASP, with steps from PET-MAD, 5 runs (111 to 139 atoms): 918 to 1,924 s each on 32 vCPUs (AMD EPYC, Intel Xeon).", "r²SCAN+rVV10 single point of a capacitor in VASP, with Bader charges by critic2 (139 atoms): 587 s on 32 vCPUs (AMD EPYC).", "PBEsol, LDA, RPBE single points of a capacitor in VASP (139 atoms): 533 s on 32 vCPUs (AMD EPYC).", "PBEsol single point of a capacitor in VASP (139 atoms): 445 s on 32 vCPUs (AMD EPYC).", "r²SCAN+rVV10 single point of a capacitor with spin in VASP (139 atoms): 1,116 s on 32 vCPUs (AMD EPYC).", "TASK single point of a capacitor in VASP (139 atoms): 516 s on 32 vCPUs (Intel Xeon).", "r²SCAN+rVV10 band edges and Berry phase of a crystal that repeats the film's middle in VASP (28 atoms): 296 s on 32 vCPUs (AMD EPYC)."]}